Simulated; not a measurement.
{"formula": "Ag4Cu3F10", "space_group": "I4/mmm", "property": "surface energy and work function", "of": {"face": "(1 0 3)", "terminations": ["CuF, with F at 0.28 Å and Ag at 0.41 Å beneath it as cut", "F, with Ag at 0.13 Å beneath it as cut"]}, "method": {"name": "r²SCAN on a slab", "program": "dft", "known_error": "In our r²SCAN tests on four faces of Fe and Ni, work functions were 0.25 to 1.0 eV too low, and Fe's mean surface energy matched measurement; other magnets' are untested."}, "notes": ["The slab was started in the crystal's magnetic order, and no other was tried at the face.", "The surface stress is rough: in our test on one face of a metal, it went from 0.8 to 1.9 N/m with the mesh and the thickness.", "The moments are sizes, for each element's outermost atoms, however deep those lie. Each is within a sphere whose radius is about 0.4 of its atom's shortest bond, so a change in that bond at the face changes the value by that alone.", "The cut breaks 30.2 Ag–F (2.63 to 2.82 Å) and 6.7 Cu–F (1.98 to 2.02 Å) bonds per nm², for the two new faces together.", "The slab's two sides differ, so its energy and stress are their means, and any pair of numbers is in the order of the terminations.", "The slab is bare and stoichiometric. A learned potential (PET-OMat) chose its cut and starting positions, from which r²SCAN relaxed it, with its middle held. A reconstruction may have been missed, and no other thickness was tried.", "The remaining notes are on the crystal's structure and ground state.", "Without a U, r²SCAN can turn an insulating oxide or halide with moments into a metal.", "r²SCAN can give a metal moments that are too large, or that the real one lacks, and can choose the wrong order."], "caution": "Some of these results are doubtful; see the notes after them.", "structure": {"cell": {"a": 3.969, "c": 27.581}, "sites": [["Ag", "4e", 0, 0, 0.2962], ["Ag", "4e", 0, 0, 0.4297], ["Cu", "2a", 0, 0, 0], ["Cu", "4e", 0, 0, 0.1432], ["F", "4c", 0, 0.5, 0], ["F", "4e", 0, 0, 0.0731], ["F", "4e", 0, 0, 0.2137], ["F", "8g", 0, 0.5, 0.1414]], "relaxed_in": "r²SCAN", "starting_structure": "a calculated one from the Alexandria database", "slab": {"atoms": 51, "thickness_A": 10.9, "surface_cell": {"a": 3.97, "b": 15.15, "gamma": 97.5}}}, "values": {"mean_surface_energy_J_per_m2": 0.44, "work_function_eV": [6.05, 6.02], "mean_tensile_surface_stress_averaged_over_directions_N_per_m": 0.0, "outer_atoms_move_out_from_slab_middle_A": [{"Cu": -0.76, "F": -0.65}, {"F": -0.25}], "moment_within_spheres_of_topmost_atoms_μB": [{"Cu": 0.57}, {"Cu": 0.75}], "their_moment_within_spheres_in_the_crystal_μB": [{"Cu": 0.72}, {"Cu": 0.79}]}, "ground_state": {"method": "r²SCAN", "program": "dft", "energy_above_hull_meV_per_atom": 49, "magnetic_order": "ferromagnetic", "kind_of_order_is_decided_in_this_method": false}, "notes_on_the_results": {"notes": ["Relaxing moves Ag atoms by up to 1.5 Å, so the values are of a face that has rearranged, and may no longer end as it was cut.", "Relaxed in a learned potential, the crystal itself gains a little by distorting, which may have lowered this surface energy by up to 0.03 J/m².", "Another cut of this face gives 0.48 J/m², as the mean of its two sides.", "The remaining notes are on the crystal's structure and ground state.", "The magnetic order is undecided, since the lowest states are too close to rank with confidence.", "The Cu ions lie on a symmetry axis and, by a rough count from the net moment, may have their d level partly filled, and no run started from a Jahn–Teller distortion that alternates from ion to ion. So r²SCAN could have missed a gap that needs such a distortion, or an order of the orbitals or charges."]}, "run_times": {"this_property": ["The learned potential PET-OMat, first guess at the structure, which DFT may not use (17 atoms): 9 s on 4 vCPUs (Intel Xeon).", "The learned potential PET-OMat, screening and relaxations of candidate slabs, 6 runs: from 9 s (at most 96 atoms) to 6.9 min (at most 96 atoms, 10 faces) on 16 vCPUs, summing to 17 min.", "r²SCAN relaxation in a fixed cell, 6 runs (spin-polarised, cell with vacuum): from 15 s (17 atoms, 100 k-points, 4 steps) to 9.7 min (51 atoms, 30 k-points, 8 steps) on 16 vCPUs, summing to 29 min.", "r²SCAN single point, 9 runs (spin-polarised): from 15 s (17 atoms, 196 k-points, cell with vacuum) to 8.1 min (102 atoms, 28 k-points, cell with vacuum) on 16 vCPUs, summing to 24 min.", "Together these used 19 vCPU-hours.", "These runs were for 6 cuts of its faces together."]}}